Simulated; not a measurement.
{"formula": "MnPdCu4", "space_group": "C2/m", "property": "Bader charges", "method": {"name": "r²SCAN, with Bader's analysis of the density", "program": "our DFT code", "known_error": "In our tests on over 100 crystals, our DFT code's and VASP's mean charges of an element differed by 0.01 e in the median, and by about 0.3 e at most, in perchlorates, where our DFT code's match a calculation with all the electrons."}, "notes": ["Sites are numbered by element in the order of the structure's list, and are given only where an element's atoms differ by 0.05 e or more.", "A Bader charge is not an oxidation state: in a salt it's usually smaller, and in an alloy it also counts how the atoms share the space.", "Our own script averages the atoms' charges, and gives any maximum of the density on a bond between two like atoms of a non-metal or metalloid to those atoms.", "Electrons between the atoms, as in an electride, count as an atom's unless the density has a maximum there.", "The remaining notes are on the crystal's structure and ground state.", "r²SCAN can give a metal moments that are too large, or that the real one lacks, and can choose the wrong order."], "values": {"mean_charges_e": {"Mn": 0.76, "Pd": -0.54, "Cu": -0.05}, "charges_of_unlike_sites_e": {"Cu1": -0.09, "Cu2": -0.02}, "mean_basin_volumes_Å3": {"Mn": 11.1, "Pd": 16.2, "Cu": 12.1}}, "structure": {"cell": {"a": 8.373, "b": 3.652, "c": 5.239, "beta": 108.84}, "sites": [["Mn", "2a", 0, 0, 0], ["Pd", "2c", 0, 0, 0.5], ["Cu", "4i", 0.3291, 0, 0.1636], ["Cu", "4i", 0.3303, 0, 0.6669]], "relaxed_in": "r²SCAN", "starting_structure": "a calculated one from the Alexandria database"}, "ground_state": {"method": "r²SCAN", "program": "our DFT code", "energy_above_hull_meV_per_atom": 77, "magnetic_order": "ferromagnetic"}, "run_times": {"this_property": ["Our DFT code, r²SCAN single point with Bader charges (6 atoms, 1,176 k-points, spin-polarised): 43 s on 16 vCPUs (AMD EPYC)."]}}